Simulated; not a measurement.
{"formula": "ZnSnBiSb", "space_group": "R3m", "property": "Bader charges", "method": {"name": "r²SCAN+rVV10, with Bader's analysis of the density", "program": "our DFT code", "known_error": "In our tests on over 100 crystals, our DFT code's and VASP's mean charges of an element differed by 0.01 e in the median, and by about 0.3 e at most, in perchlorates, where our DFT code's match a calculation with all the electrons."}, "notes": ["A Bader charge is not an oxidation state: in a salt it's usually smaller, and in an alloy it also counts how the atoms share the space.", "Our own script averages the atoms' charges, and gives any maximum of the density on a bond between two like atoms of a non-metal or metalloid to those atoms.", "Electrons between the atoms, as in an electride, count as an atom's unless the density has a maximum there.", "The values leave out spin–orbit coupling."], "structure": {"cell": {"a": 4.526, "c": 21.973}, "sites": [["Zn", "3a", 0, 0, 0], ["Sn", "3a", 0, 0, 0.4872], ["Bi", "3a", 0, 0, 0.356], ["Sb", "3a", 0, 0, 0.877]], "relaxed_in": "r²SCAN+rVV10", "starting_structure": "a calculated one from the Alexandria database"}, "values": {"mean_charges_e": {"Zn": 0.25, "Sn": 0.32, "Bi": -0.26, "Sb": -0.32}, "mean_basin_volumes_Å3": {"Zn": 20.1, "Sn": 32.0, "Bi": 39.4, "Sb": 38.4}}, "ground_state": {"method": "r²SCAN+rVV10", "program": "our DFT code", "energy_above_hull_meV_per_atom": 84, "magnetic_order": "none"}, "notes_on_the_results": {"notes": ["The remaining notes are on the crystal's structure and ground state.", "Spin–orbit coupling takes the ground state's density of states at the Fermi level from 0.15 to 0.18 per eV per atom."]}, "run_times": {"this_property": ["Our DFT code, r²SCAN+rVV10 single point with Bader charges (4 atoms, 1,728 k-points): 40 s on 4 vCPUs (AMD EPYC)."]}}